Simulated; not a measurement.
{"formula": "PoI2Br6", "space_group": "C2/c", "property": "orbital make-up of the electronic states", "method": {"name": "r²SCAN+rVV10, with Löwdin's projections of the states", "program": "our DFT code", "known_error": "In our tests on 61 crystals, our DFT code and VASP agreed within 0.05 eV on a centre and 1 point on a share nine times in ten, but another choice of orbitals often changes a share by 10 to 60% of itself, and typically moves a centre by 0.1 eV, or by 0.3 for an early metal's d and 0.7 for a metal's p."}, "notes": ["Our DFT code projects the states on free atoms' orbitals, made orthogonal by Löwdin's method, and our own script averages over energy, so counts and shares are approximate.", "A shell's centre is the mean energy of the middle 80% of its filled states, over all its element's atoms, and its marks are the means around their 10% and 90% points. Its count includes its share of the bonds, so a formally empty shell has one too.", "Energies are from the valence-band top, and states are counted down to −17 eV. A shell may have gaps between its marks, so its centre is a mean and needn't be a level. Weight in a distant band can pull a mark far out, and the centre too.", "The shares of the highest filled and the lowest empty state are means over any states that are degenerate with them. Those within 0.3 eV can differ, since a flatter band nearby can outweigh that state.", "The rest of the states lies in shells that aren't named, such as most elements' outer s, or in no orbital, as between the atoms.", "These states are calculated without spin–orbit coupling, which would split Br 4p, I 5p and Po 6p, and could mix or swap the make-up of the band edges.", "The remaining notes are on the crystal's structure and ground state.", "Nearly all the compounds of Po from which the hull is built are copies of like elements' compounds, so a missing competing phase is likelier than usual.", "The ground state's two gaps alone don't show whether spin–orbit coupling has inverted the bands.", "Without spin–orbit coupling, the gap in r²SCAN+rVV10 of a compound of Pb, Bi or Po can be far wider than the real one, as it is in PbTe and Bi₂Te₃.", "With spin–orbit coupling a gap in r²SCAN+rVV10 is usually too narrow, unless the bands are inverted, so it needn't be nearer the real one than the gap without."], "structure": {"cell": {"a": 13.975, "b": 12.98, "c": 7.656, "beta": 98.29}, "sites": [["Po", "4e", 0, 0.0898, 0.25], ["I", "8f", 0.1361, 0.4996, 0.6566], ["Br", "8f", 0.1111, 0.0763, 0.9722], ["Br", "8f", 0.12, 0.2258, 0.4097], ["Br", "8f", 0.132, 0.3524, 0.9037]], "relaxed_in": "r²SCAN+rVV10", "starting_structure": "a guess, made by putting other elements into another crystal's structure, with its cell estimated from like compounds, by learned potentials and a fit to DFT's volumes"}, "values": {"filled_shells": {"Po 6p": {"electrons_per_atom": 2.7, "centre_eV": null, "lower_mark_eV": null, "upper_mark_eV": -4.0}, "I 5p": {"electrons_per_atom": 4.8, "centre_eV": -1.61, "lower_mark_eV": -4.8, "upper_mark_eV": -0.2}, "Br 4p": {"electrons_per_atom": 5.2, "centre_eV": -2.43, "lower_mark_eV": -4.8, "upper_mark_eV": -1.3}}, "shares_within_0.3_eV_of_the_valence_band_top_percent": {"I 5p": 82, "Br 4p": 17, "the rest": 1}, "shares_within_0.3_eV_of_the_conduction_band_bottom_percent": {"Po 6p": 51, "Br 4p": 40, "I 5p": 4, "the rest": 6}, "shares_of_the_highest_filled_state_percent": {"I 5p": 78, "Br 4p": 21, "Po 6p": 1}, "shares_of_the_lowest_empty_state_percent": {"Po 6p": 50, "Br 4p": 39, "I 5p": 5, "the rest": 6}}, "ground_state": {"method": "r²SCAN+rVV10", "program": "our DFT code", "energy_above_hull_meV_per_atom": 33, "magnetic_order": "none"}, "notes_on_the_results": {"notes": ["Part of Po 6p lies far down, among the s bands, which pull its lower mark down to −12.3 eV, and can pull its centre too, which comes out at −5.25 eV, so neither is given as a value."]}, "run_times": {"this_property": ["Our DFT code, r²SCAN+rVV10 single point with density of states (18 atoms, 36 k-points, 288-point k-mesh for the density of states): 81 s on 16 vCPUs (Intel Xeon)."]}}